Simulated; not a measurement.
{"formula": "BaNb2O6", "space_group": "C222_1", "property": "refractive index and optical absorption", "method": {"name": "r²SCAN by independent particles, moved to HSE06's gap, without excitons, local fields, phonons or spin–orbit coupling", "program": "dft", "known_error": "In our tests on 54 crystals with direct gaps over 1.2 eV, it missed the refractive index measured below the gap by 3% on average, while Abbe numbers were about a quarter too high, and absorption near the edge was often only half the measured."}, "notes": ["The onsets share the error of HSE06's gap. In our tests on 35 oxides of early transition metals to which it gave over 4 eV, HSE06's gap was always wider than the measured one, mostly an edge of absorption, by 1.0 eV on average.", "The remaining notes are on the crystal's structure and ground state.", "A real form can lie above another if it is made at high pressure or temperature. DFT can also misrank two forms, as r²SCAN puts rutile above anatase, and hcp Co above bcc.", "In a wide-gap oxide of Ti, V, Nb, Ta, Mo or W, the gap in r²SCAN is typically 0 to 15% below the measured edge of absorption, by our tests."], "structure": {"cell": {"a": 7.821, "b": 12.278, "c": 10.34}, "sites": [["Ba", "4b", 0, 0.0735, 0.25], ["Ba", "4b", 0, 0.6304, 0.25], ["Nb", "8c", 0.2285, 0.3617, 0.0722], ["Nb", "8c", 0.2319, 0.1432, 0.9228], ["O", "4a", 0.1979, 0, 0], ["O", "4a", 0.8091, 0, 0], ["O", "8c", -0.0002, 0.3799, 0.4648], ["O", "8c", -0.0021, 0.1589, 0.6145], ["O", "8c", 0.2197, 0.2009, 0.3914], ["O", "8c", 0.2148, 0.4189, 0.25], ["O", "8c", 0.2192, 0.2035, 0.1078]], "relaxed_in": "r²SCAN", "starting_structure": "a measured one from the Crystallography Open Database"}, "values": {"refractive_index_at_long_wavelengths": 2.16, "electronic_permittivity": 4.67, "refractive_index_at_589_nm": 2.22, "refractive_index_at_589_nm_by_polarisation": {"along a": 2.26, "along b": 2.25, "along c": 2.17}, "birefringence_at_long_wavelengths": 0.079, "birefringence_at_589_nm": 0.09, "abbe_number": 25, "onset_of_direct_absorption_at_1_per_μm_eV": 4.54, "onset_above_band_gap_eV": 0.1, "onset_of_direct_absorption_at_10_per_μm_eV": 4.94, "direct_absorption_at_589_nm_per_μm": 0, "efficiency_of_an_ideal_solar_cell_0.5_μm_thick_by_direct_absorption_percent": 0.0}, "ground_state": {"method": "r²SCAN", "program": "dft", "energy_above_hull_meV_per_atom": 7, "magnetic_order": "none"}, "notes_on_the_results": {"notes": ["Every transition is moved up by 1.01 eV, which makes the least direct gap 4.50 eV, as in HSE06. The band gap in HSE06 is 4.45 eV, and without phonons nothing is absorbed between the two.", "The transition across r²SCAN's least direct gap, at Γ, is weak: its Kane energy 2|p|²/m is 0.11 eV, as a mean over polarisations (0.32 along a, 0.00 along b and 0.00 along c). The first transition at that point whose mean Kane energy is 1 eV or more lies 0.69 eV higher.", "Some polarisation reaches 1 per μm at 4.50 eV, and at 4.73 eV all of them do, a spread of 0.22 eV. By axis, it is first reached at 4.50 eV along a, 4.70 eV along b and 4.73 eV along c.", "Up to 11 eV, the mean ε₂, smoothed, has peaks of 7.2 at 6.8 eV and 5.3 at 9.9 eV.", "The remaining notes are on the crystal's structure and ground state.", "The crystal lies 7 meV per atom above another structure of this formula, a measured one (COD 1534920) in space group P2_1/c."]}, "run_times": {"this_property": ["HSE06 single point with band energies (36 atoms, 16 k-points, bands at 4 k-points): 3.1 min on 16 vCPUs (AMD EPYC).", "r²SCAN single point with independent-particle optics, 2 runs (36 atoms, 48 k-points): 21 s (1 k-point for the optics, 116 empty bands) and 5.9 min (167 empty bands) on 16 vCPUs (AMD EPYC).", "Together these used 2.5 vCPU-hours."]}}